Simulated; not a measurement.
{"formula": "GdFe3(BO3)4", "space_group": "R32", "property": "relaxed structure and ground state", "method": {"name": "rev-vdW-DF2", "program": "VASP 6.6.1", "in_general": "The crystal is relaxed with density functional theory in VASP, a plane-wave PAW code, using rev-vdW-DF2, a nonlocal van der Waals functional, with spin. DFT starts from a learned potential's guess (PET-MAD or PET-OMat) where that lies near the starting structure, and from the starting structure too where the guess goes far. A few collinear magnetic orders are tried wherever a moment survives, and the relaxation keeps the starting symmetry unless such an order lowers it. All this is at 0 K, for perfectly ordered crystals, without zero-point energy, spin–orbit coupling or a Hubbard U. VASP gives the energies, forces and stresses, and our own optimiser moves the atoms and the cell, with the stress corrected for the finite cutoff.", "caveats": ["This functional's exchange is a GGA's, which makes a magnetic insulator's gap far too narrow, or closes it. In our test rev-vdW-DF2 gave NiCl₂ 1.0 eV, where HSE06 gave 4.2."]}, "notes": ["This functional's exchange is a GGA's, which makes a magnetic insulator's gap far too narrow, or closes it. In our test rev-vdW-DF2 gave NiCl₂ 1.0 eV, where HSE06 gave 4.2."], "structure": {"cell": {"a": 9.61, "c": 7.595}, "sites": [["Gd", "3a", 0, 0, 0], ["Fe", "9d", 0.5485, 0, 0], ["B", "3b", 0, 0, 0.5], ["B", "9e", 0.4493, 0, 0.5], ["O", "9e", 0.5929, 0, 0.5], ["O", "9e", 0.856, 0, 0.5], ["O", "18f", 0.0237, 0.2108, 0.1825]], "relaxed_in": "rev-vdW-DF2", "starting_structure": "a measured one from the Crystallography Open Database", "before_relaxation": {"space_group": "R32", "cell": {"a": 9.52, "c": 7.544}, "sites": [["Gd", "3a", 0, 0, 0], ["Fe", "9d", 0.5499, 0, 0], ["B", "3b", 0, 0, 0.5], ["B", "9e", 0.4474, 0, 0.5], ["O", "9e", 0.5913, 0, 0.5], ["O", "9e", 0.8558, 0, 0.5], ["O", "18f", 0.0254, 0.2125, 0.1824]]}}, "values": {"volume_Å3_per_atom": 10.12, "density_g_per_cm3": 4.59, "formation_energy_eV_per_atom": -2.222, "band_gap_eV": 0.97, "least_direct_gap_eV": 1.01, "magnetic_order": "antiferromagnetic", "net_spin_moment_μB_per_formula_unit": 0.0, "largest_atomic_spin_moment_μB": 6.81}, "measured": ["Measured at 297 K: a = 9.520 Å and c = 7.544 Å (Klimin et al., Acta Crystallographica B, 2005; COD 2100206). The relaxed volume is 2.6% larger. In the measured cell, the relaxed fractional coordinates put every atom within 0.02 Å of its measured place."], "notes_on_the_results": {"notes": ["Relaxed GdFe₃(BO₃)₄: space group R32, 20 atoms in the primitive cell, 10.12 Å³ per atom, 4.59 g/cm³", "Neighbours: Gd has 6 O at 2.37 Å [distorted GdO₆ trigonal prism; 6 more O at 3.18 Å]. Fe has 6 O (2 at 1.98, 2 at 2.03 and 2 at 2.05 Å) [FeO₆ octahedron, angles 76 to 102°]. B1 and B2 have 3 O at 1.38 Å. O1 and O2 have 1 B at 1.38 Å and 2 Fe at 2.03 to 2.05 Å. O3 has 1 B at 1.38 Å, 1 Fe at 1.98 Å (B–O–Fe 131°) and 1 Gd at 2.37 Å. The shortest Fe–Fe distance is 3.21 Å and Gd–Fe 3.78 Å.", "Formation energy: −2.222 eV per atom, from hcp Gd (space group P6_3/mmc, antiferromagnetic in rev-vdW-DF2, unlike the real metal), ferromagnetic bcc Fe (space group Im-3m), α-rhombohedral B (space group R-3m) and O₂ molecules.", "Magnetism: antiferromagnetic, with no net moment. Fe spins are opposed in all of the Fe–Fe pairs at 3.21 Å and in all at 4.39 Å. Gd spins are opposed in all of the Gd–Gd pairs at 6.10 Å and in none at 7.51 Å. The spins form alternating (001) layers, 2.5 Å apart. The moments within atomic spheres, whose radii are about 0.4 of each atom's shortest bond and so grow with it, are Gd ±6.81, Fe ±3.76, O3 ±0.08 μB.", "This is the lowest state found from ten collinear starts. On the structure relaxed from parallel spins, rougher runs with fewer k-points give the states these energies in meV per Gd or Fe atom, by the share of pairs that are opposed: this order (all of Fe–Fe at 3.20 Å, all at 4.40 Å and all of Fe–Gd at 3.79 Å), −65; all of Fe–Fe at 3.20 Å, all at 4.40 Å and none of Fe–Gd at 3.79 Å, −63; all of Fe–Fe at 3.20 Å, 1/3 at 4.40 Å and 2/3 of Fe–Gd at 3.79 Å, −59; Fe opposed to Gd (none of Fe–Fe at 3.20 Å, none at 4.40 Å and all of Fe–Gd at 3.79 Å), −4.3; parallel, 0. With each relaxed and with the full k-points, this state lies 65 meV per Gd or Fe atom below parallel spins. The list leaves out further states, from −53 up.", "Band gap (rev-vdW-DF2): 0.97 eV, indirect. The least direct gap is 1.01 eV. That is in the zone of the magnetic cell, which is twice as large as the crystal's primitive cell and folds its bands."]}, "run_times": {"this_calculation": ["VASP, rev-vdW-DF2 single point, 15 runs (spin-polarised): from 5.4 min (20 atoms, 3×3×3 k-mesh, light settings) to 56 min (40 atoms, 50 k-points) on 32 vCPUs, summing to 6.0 h.", "The learned potential PET-OMat, finite-difference Hessian to precondition DFT's relaxation, 2 runs: 10 s (40 atoms) and 11 s (20 atoms) on 4 vCPUs (AMD EPYC).", "VASP, rev-vdW-DF2 relaxation, 2 runs (spin-polarised): 14 min (20 atoms, 54 k-points, 3 steps) and 50 min (40 atoms, 3×3×3 k-mesh, 4 steps) on 32 vCPUs.", "VASP, rev-vdW-DF2 single point with band energies (40 atoms, 50 k-points, bands at 111 k-points, spin-polarised): 2.1 h on 32 vCPUs (AMD EPYC).", "Together these used 292 vCPU-hours."]}}